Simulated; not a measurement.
{"formula": "Ag2BeSiS4", "space_group": "I-4", "property": "elastic stiffness", "method": {"name": "r²SCAN, from the stresses under strains of about 1% with the atoms relaxed, at 0 K", "program": "dft", "known_error": "In our tests of r²SCAN on semiconductors and insulators without moments, the bulk modulus was typically 6% from the measured one (167 crystals), and the shear modulus 4%, mostly too high (57)."}, "notes": ["The constants are the independent ones, in Voigt's notation, with x along a and y in the plane of a and b.", "The first three moduli are a polycrystal's, as Hill's means of Reuss's and Voigt's bounds, and they give the sound speeds and the Debye temperature. The hydrostatic bulk modulus is a single crystal's, in the limit of zero pressure. The minimum conductivity is Cahill's estimate of what vibrations alone would carry in the same solid fully disordered, at high temperature, and isn't the crystal's.", "An elastically stable crystal can still have unstable vibrations.", "The remaining notes are on the crystal's structure and ground state.", "r²SCAN puts Cu's and Ag's filled d levels too high, so such a compound's gap is typically 0.6 to 1.1 eV too narrow, and can close."], "structure": {"cell": {"a": 5.63, "c": 9.645}, "sites": [["Ag", "2a", 0, 0, 0], ["Ag", "2c", 0, 0.5, 0.25], ["Be", "2b", 0, 0, 0.5], ["Si", "2d", 0, 0.5, 0.75], ["S", "8g", 0.1858, 0.25, 0.6232]], "relaxed_in": "r²SCAN", "starting_structure": "a calculated one from the Alexandria database"}, "values": {"bulk_modulus_GPa": 74.3, "shear_modulus_GPa": 23.5, "young_modulus_GPa": 63.7, "poisson_ratio": 0.36, "elastically_stable": true, "elastic_constants_GPa": {"C11": 105, "C12": 63.9, "C13": 62.4, "C33": 86.1, "C44": 24.7, "C66": 37.8, "C16": 0.5}, "density_g_per_cm3": 4.14, "hydrostatic_bulk_modulus_GPa": 73.8, "bulk_modulus_bounds_GPa": [73.8, 74.8], "shear_modulus_bounds_GPa": [22.4, 24.6], "universal_anisotropy_index": 0.49, "bulk_over_shear_modulus": 3.16, "young_moduli_along_x_y_z_GPa": [53.6, 53.6, 39.9], "linear_compressibilities_along_x_y_z_per_TPa": [3.52, 3.52, 6.51], "longitudinal_sound_speed_km_per_s": 5.05, "transverse_sound_speed_km_per_s": 2.38, "mean_sound_speed_km_per_s": 2.68, "debye_temperature_K": 299, "minimum_lattice_thermal_conductivity_W_per_m_K": 0.76}, "ground_state": {"method": "r²SCAN", "program": "dft", "energy_above_hull_meV_per_atom": 0, "magnetic_order": "none"}, "run_times": {"this_property": ["r²SCAN relaxation in a fixed cell for the elastic constants, 4 runs (8 atoms, 5×5×5 k-mesh): from 12 s (5 steps) to 23 s (7 steps) on 16 vCPUs (AMD EPYC), summing to 68 s.", "r²SCAN relaxation in a fixed cell for the elastic constants (8 atoms, 5×5×5 k-mesh, 2 steps): 10 s on 4 vCPUs (AMD EPYC).", "Together these used 19 vCPU-minutes."]}}